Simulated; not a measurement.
{"formula": "Ba8PdPt2Au", "space_group": "P2/m", "property": "Mössbauer parameters", "of": {"nucleus": "197Au"}, "method": {"name": "r²SCAN", "program": "dft", "known_error": "Those of linear gold(I) were 11 to 38% too small, and those of square-planar gold(III) up to 1.9 mm/s off, most of all where the measured one is near zero."}, "notes": ["Spin–orbit coupling is left out, which can move the gradients at and beside Pt and Au. In our tests it moved some heavy elements' by next to nothing, and Bi's in Bi₂Se₃ by over half.", "The line was fitted to shifts from −1.47 to +2.45 mm/s, so one outside that range may be further off."], "structure": {"cell": {"a": 7.567, "b": 9.412, "c": 7.637, "beta": 90.47}, "sites": [["Ba", "2m", 0.2908, 0, 0.6891], ["Ba", "2n", 0.2978, 0.5, 0.6816], ["Ba", "4o", 0.2163, 0.2438, 0.1954], ["Pd", "1a", 0, 0, 0], ["Pt", "2l", 0.5, 0.2482, 0.5], ["Au", "1b", 0, 0.5, 0]], "relaxed_in": "r²SCAN", "starting_structure": "a calculated one from the Alexandria database"}, "values": {"sites": {"Au": {"isomer_shift_mm_per_s": null, "quadrupole_splitting_mm_per_s": 1.25, "Vzz_1e21_V_per_m2": 11.8, "asymmetry": 0.19, "Vzz_axis": "along b"}}}, "ground_state": {"method": "r²SCAN", "program": "dft", "energy_above_hull_meV_per_atom": 0, "magnetic_order": "none"}, "notes_on_the_results": {"notes": ["The parameters are for atoms at rest. Velocities are for the γ ray of 77.3 keV. The splitting has the sign of eQVzz, for the ground level's tabulated quadrupole moment Q of +547 mb (Stone, IAEA, INDC(NDS)-0833, 2021).", "At Au the isomer shift comes out as +8.69 mm/s.", "By Löwdin's projections in the DFT code, Au's d orbitals hold 9.70 electrons, and dxy + dx²−y² − (dxz + dyz)/2 − dz² is 0.00, with z along the axis of Vzz. These counts move charge from anions to cations, so they compare only between sites with like neighbours, and to about 0.03 electron. A positive imbalance makes Vzz more positive, but uneven p orbitals, which aren't counted, often outweigh it.", "The isomer shift is against a source in Pt, from the density at the nucleus by a straight line that is fitted to the measured shifts of 12 sites. It misses those by nearly a fifth of their range, so the shift isn't given as a value."]}, "run_times": {"this_property": ["r²SCAN single point with electric field gradients (12 atoms, 360 k-points): 3.4 min on 4 vCPUs (Intel Xeon).", "r²SCAN single point with electric field gradients on a coarser k-mesh as a check (12 atoms, 160 k-points): 56 s on 4 vCPUs (Intel Xeon).", "r²SCAN single point (12 atoms, 160 k-points): 29 s on 16 vCPUs (AMD EPYC).", "Together these used 25 vCPU-minutes."]}}